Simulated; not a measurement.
{"formula": "Sr3Zn2Si2", "space_group": "C2/m", "property": "Bader charges", "method": {"name": "r²SCAN, with Bader's analysis of the density", "program": "our DFT code", "known_error": "In our tests on over 100 crystals, our DFT code's and VASP's mean charges of an element differed by 0.01 e in the median, and by about 0.3 e at most, in perchlorates, where our DFT code's match a calculation with all the electrons."}, "notes": ["Sites are numbered by element in the order of the structure's list, and are given only where an element's atoms differ by 0.05 e or more.", "A Bader charge is not an oxidation state: in a salt it's usually smaller, and in an alloy it also counts how the atoms share the space.", "Our own script averages the atoms' charges, and gives any maximum of the density on a bond between two like atoms of a non-metal or metalloid to those atoms.", "Electrons between the atoms, as in an electride, count as an atom's unless the density has a maximum there."], "values": {"mean_charges_e": {"Sr": 1.32, "Zn": -0.59, "Si": -1.4}, "charges_of_unlike_sites_e": {"Sr1": 1.38, "Sr2": 1.3}, "mean_basin_volumes_Å3": {"Sr": 21.1, "Zn": 26.2, "Si": 36.0}}, "structure": {"cell": {"a": 11.492, "b": 4.715, "c": 7.46, "beta": 111.75}, "sites": [["Sr", "2a", 0, 0, 0], ["Sr", "4i", 0.1738, 0, 0.6236], ["Zn", "4i", 0.3072, 0, 0.0766], ["Si", "4i", 0.4809, 0, 0.6544]], "relaxed_in": "r²SCAN", "starting_structure": "a calculated one from the Alexandria database"}, "ground_state": {"method": "r²SCAN", "program": "our DFT code", "energy_above_hull_meV_per_atom": 84, "magnetic_order": "none"}, "run_times": {"this_property": ["Our DFT code, r²SCAN single point with Bader charges (7 atoms, 525 k-points): 11 s on 16 vCPUs (AMD EPYC)."]}}